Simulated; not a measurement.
{"formula": "Sc3Pt2Ga", "space_group": "P4/mmm", "property": "orbital make-up of the electronic states", "method": {"name": "r²SCAN, with Löwdin's projections of the states", "program": "our DFT code", "known_error": "In our tests on 61 crystals, our DFT code and VASP agreed within 0.05 eV on a centre and 1 point on a share nine times in ten, but another choice of orbitals often changes a share by 10 to 60% of itself, and typically moves a centre by 0.1 eV, or by 0.3 for an early metal's d and 0.7 for a metal's p."}, "notes": ["Our DFT code projects the states on free atoms' orbitals, made orthogonal by Löwdin's method, and our own script averages over energy, so counts and shares are approximate.", "A shell's centre is the mean energy of the middle 80% of its filled states, over all its element's atoms, and its marks are the means around their 10% and 90% points. Its count includes its share of the bonds, so a formally empty shell has one too.", "Energies are from the Fermi level, and states are counted down to −12 eV, or −17 for Sc 3d, Ga 4s and Ga 4p. A shell may have gaps between its marks, so its centre is a mean and needn't be a level. Weight in a distant band can pull a mark far out, and the centre too.", "Densities of states are of both spins, and are converged to about 5%, except beside narrow peaks and in dips. Those at the Fermi level are averaged over about 0.1 eV, so beside a steep edge they take in its tail.", "The rest of the states lies in shells that aren't named, such as most elements' outer s, or in no orbital, as between the atoms. Most metals' empty p shells aren't projected on, so their neighbours' counts and shares take in part of that weight.", "The d shell of Sc is wide enough to take in part of the neighbours' states, so its weight in the filled states and at the Fermi level can be too high.", "These states are calculated without spin–orbit coupling, which would split Pt 5d."], "structure": {"cell": {"a": 3.359, "c": 9.569}, "sites": [["Sc", "1a", 0, 0, 0], ["Sc", "2g", 0, 0, 0.3273], ["Pt", "2h", 0.5, 0.5, 0.1679], ["Ga", "1d", 0.5, 0.5, 0.5]], "relaxed_in": "r²SCAN", "starting_structure": "a calculated one from the Alexandria database"}, "values": {"filled_shells": {"Sc 3d": {"electrons_per_atom": 1.8, "centre_eV": -2.75, "lower_mark_eV": -5.4, "upper_mark_eV": -0.4}, "Pt 5d": {"electrons_per_atom": 9.0, "centre_eV": -3.88, "lower_mark_eV": -4.9, "upper_mark_eV": -2.5}, "Ga 4s": {"electrons_per_atom": 1.3, "centre_eV": -6.81, "lower_mark_eV": -8.6, "upper_mark_eV": -3.1}, "Ga 4p": {"electrons_per_atom": 2.5, "centre_eV": -2.78, "lower_mark_eV": -6.1, "upper_mark_eV": -0.8}}, "states_at_the_fermi_level_per_eV_per_atom": 0.46, "mean_states_per_eV_per_atom_in_ranges_from_the_fermi_level": {"−1.5 to 0 eV": 0.43, "−0.3 to 0 eV": 0.43, "0 to 0.3 eV": 0.55, "0 to 1.5 eV": 1.06}, "shares_at_the_fermi_level_percent": {"Sc 3d": 55, "Pt 5d": 17, "Ga 4p": 9, "Ga 4s": 2, "the rest": 18}, "states_at_the_fermi_level_per_eV_per_atom_of_its_element": {"Sc 3d": 0.5, "Pt 5d": 0.23, "Ga 4s": 0.042, "Ga 4p": 0.25}}, "ground_state": {"method": "r²SCAN", "program": "our DFT code", "energy_above_hull_meV_per_atom": 35, "magnetic_order": "none"}, "notes_on_the_results": {"notes": ["Within 1.5 eV of the Fermi level the density of states, per eV and atom and averaged over about 0.1 eV, is highest (1.55) at +1.25 eV. Within 1.5 eV of the Fermi level it is lowest (0.39) at −1.30 eV."]}, "run_times": {"this_property": ["Our DFT code, r²SCAN single point with density of states (6 atoms, 484 k-points, 2,800-point k-mesh for the density of states): 29 s on 4 vCPUs (Intel Xeon)."]}}